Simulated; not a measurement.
{"material": "amorphous Mg₀.₉La₀.₁O₁.₀₅ on Ge", "family": "amorphous insulators on silicon, germanium and other cubic channels", "design": {"channel": "Ge", "host": "Mg", "guest": "La", "share": 0.1, "nitrogen": 0}, "what": "one periodic stack of amorphous Mg₀.₉La₀.₁O₁.₀₅ and Ge(001), with two interfaces", "formula": "La8Mg67Ge88O95", "method": "A stack is periodic, with two abrupt interfaces on Ge(001), and has no native oxide, interlayer, hydrogen or fixed charge. The insulator has just enough extra anions to take the electrons of the faces' cut bonds. The insulator was melted and quenched between the faces by the learned potential PET-MAD, with every mass set to 25 u, under restraints that keep the channel whole, its back bonds free of anions, the anions apart and the film unpolarised. Then r²SCAN relaxed it for up to about eight steps at one k-point, with the channel's inner planes held, and lined up the two sides by the potentials at their atoms. The insulator's edges are medians over 6 cells of the glass alone, which PET-MAD quenched and r²SCAN relaxed. They are from PBE0 with 1/ε∞ of exact exchange, in one snapshot of PET-MAD's zero-point and 300 K vibrations. The channel's edges are HSE06's at r²SCAN's lattice, with the valence edge raised as spin–orbit coupling raises r²SCAN's. The code is our DFT code, but for the channel's lattice and spin–orbit shift and the glass's ε∞, which are VASP's.", "check_against_measurements": {"summary": "This method failed its check, against internal photoemission from one group on 12 channels and photoemission from seven groups on silicon. Between channels, a change in the insulator's conduction edge over the channel's valence edge was 0.68 eV off (root mean square), where 0.5 was allowed and predicting no change gives 0.70. A change of insulator was 0.69 eV off for electrons, against 0.64, and 0.87 for holes, against 0.92. Without silica, both were about twice as far off as predicting no change. Against internal photoemission, the conduction edges of insulators other than silica lay 0.5 eV too low on silicon, on average, and 0.5 eV too high on germanium. Barriers for holes were 0.7 eV too high on average, and Al₂O₃'s and HfO₂'s on silicon 0.9 to 2.3 eV too high. Nine of the alloy channels weren't compared, SiGe among them. The channel's gap, which the barrier for electrons subtracts, is unchecked, as are the density, the permittivity and the bonds.", "properties": {}}, "caveats": ["The potential feels no long-range field, and it sets where the ions near the interface end up, and so the interface's dipole. Melting eight pairs again in r²SCAN moved their mean barriers by up to 0.7 eV, and the standard errors leave that out.", "A stack has a gap if r²SCAN gives it over 0.3 eV at its one k-point. The others are averaged in, and the mean is unsound if they are the majority.", "By our own rule, a cell is partly crystallised if its cations' strongest Bragg peak is over half a perfect crystal's. Glassy ones have 0.15 to 0.4 of it, and some lie between.", "The hybrid's gaps of these glasses can miss those of real films by about 2 eV either way. Silica's is 9.9 eV against a measured 8.9 (Afanas'ev and Stesmans, 2000)."], "this_stack": {"electron_barrier_ev": 2.035, "hole_barrier_ev": 2.963, "r2scan_gap_at_one_k_point_ev": 0.838}, "mean_of_all_stacks": {"electron_barrier_ev": 2.518, "hole_barrier_ev": 2.481, "percent_with_a_gap": 90.0}, "partly_crystallised": false, "strongest_bragg_peak_of_the_cations": 0.169, "mean_atom_of_the_channel_faces": {"bonds_to_insulator_anions": 2.125, "bonds_to_insulator_cations": 0.188, "bonds_along_the_face": 0.0, "share_with_under_four_bonds": 0.0}, "largest_force_left_ev_angstrom": 0.123, "quench_ps": 14.1, "structure_from_learned_potential": {"lattice_angstrom": [[11.361, 0.0, 0.0], [0.0, 11.361, 0.0], [0.0, 0.0, 32.93]], "sites_fractional": [["Ge", 0.0389, 0.0294, 0.4294], ["Ge", 0.2553, 0.229, 0.4352], ["Ge", 0.9922, 0.4734, 0.4295], ["Ge", 0.27, 0.7807, 0.4269], ["Ge", 0.4886, 0.9811, 0.4281], ["Ge", 0.7824, 0.2643, 0.4313], ["Ge", 0.5223, 0.5365, 0.4514], ["Ge", 0.7361, 0.7285, 0.4333], ["Ge", 0.139, 0.3664, 0.39], ["Ge", 0.3821, 0.1252, 0.3868], ["Ge", 0.1342, 0.8871, 0.3843], ["Ge", 0.3851, 0.6204, 0.3933], ["Ge", 0.6204, 0.3837, 0.3964], ["Ge", 0.8904, 0.1316, 0.3869], ["Ge", 0.628, 0.865, 0.3878], ["Ge", 0.8823, 0.6255, 0.39], ["Ge", 0.0087, 0.2551, 0.3439], ["Ge", 0.2573, 0.007, 0.3426], ["Ge", 0.0029, 0.7531, 0.3463], ["Ge", 0.2556, 0.5031, 0.3476], ["Ge", 0.5089, 0.2569, 0.3473], ["Ge", 0.7537, 0.001, 0.3471], ["Ge", 0.4988, 0.7461, 0.3453], ["Ge", 0.7494, 0.4996, 0.348], ["Ge", 0.125, 0.125, 0.3019], ["Ge", 0.375, 0.375, 0.3019], ["Ge", 0.125, 0.625, 0.3019], ["Ge", 0.375, 0.875, 0.3019], ["Ge", 0.625, 0.125, 0.3019], ["Ge", 0.875, 0.375, 0.3019], ["Ge", 0.625, 0.625, 0.3019], ["Ge", 0.875, 0.875, 0.3019], ["Ge", 0.0, 0.0, 0.2587], ["Ge", 0.25, 0.25, 0.2587], ["Ge", 0.0, 0.5, 0.2587], ["Ge", 0.25, 0.75, 0.2587], ["Ge", 0.5, 0.0, 0.2587], ["Ge", 0.75, 0.25, 0.2587], ["Ge", 0.5, 0.5, 0.2587], ["Ge", 0.75, 0.75, 0.2587], ["Ge", 0.125, 0.375, 0.2156], ["Ge", 0.375, 0.125, 0.2156], ["Ge", 0.125, 0.875, 0.2156], ["Ge", 0.375, 0.625, 0.2156], ["Ge", 0.625, 0.375, 0.2156], ["Ge", 0.875, 0.125, 0.2156], ["Ge", 0.625, 0.875, 0.2156], ["Ge", 0.875, 0.625, 0.2156], ["Ge", 0.0, 0.25, 0.1725], ["Ge", 0.25, 0.0, 0.1725], ["Ge", 0.0, 0.75, 0.1725], ["Ge", 0.25, 0.5, 0.1725], ["Ge", 0.5, 0.25, 0.1725], ["Ge", 0.75, 0.0, 0.1725], ["Ge", 0.5, 0.75, 0.1725], ["Ge", 0.75, 0.5, 0.1725], ["Ge", 0.125, 0.125, 0.1294], ["Ge", 0.375, 0.375, 0.1294], ["Ge", 0.125, 0.625, 0.1294], ["Ge", 0.375, 0.875, 0.1294], ["Ge", 0.625, 0.125, 0.1294], ["Ge", 0.875, 0.375, 0.1294], ["Ge", 0.625, 0.625, 0.1294], ["Ge", 0.875, 0.875, 0.1294], ["Ge", 0.0073, 0.0005, 0.086], ["Ge", 0.2577, 0.2455, 0.0886], ["Ge", 0.996, 0.5037, 0.0842], ["Ge", 0.2538, 0.7504, 0.0833], ["Ge", 0.5039, 0.9956, 0.0836], ["Ge", 0.7534, 0.2524, 0.0848], ["Ge", 0.4962, 0.5071, 0.0869], ["Ge", 0.7454, 0.7499, 0.0835], ["Ge", 0.148, 0.3866, 0.0496], ["Ge", 0.3836, 0.1301, 0.043], ["Ge", 0.1353, 0.8861, 0.0396], ["Ge", 0.3999, 0.6472, 0.0399], ["Ge", 0.6283, 0.3895, 0.0454], ["Ge", 0.8987, 0.1391, 0.0437], ["Ge", 0.6226, 0.8717, 0.0356], ["Ge", 0.8666, 0.6265, 0.0381], ["Ge", 0.0526, 0.2574, 0.0035], ["Ge", 0.254, 0.0311, 0.9942], ["Ge", 0.9838, 0.7755, 0.0016], ["Ge", 0.2852, 0.493, 0.0055], ["Ge", 0.4957, 0.2762, 0.0033], ["Ge", 0.7868, 0.9919, 0.0057], ["Ge", 0.5148, 0.7516, 0.9755], ["Ge", 0.7145, 0.5215, 0.9933], ["O", 0.9178, 0.8036, 0.8798], ["O", 0.5182, 0.4345, 0.4949], ["Mg", 0.0768, 0.871, 0.8793], ["O", 0.0319, 0.4521, 0.6834], ["O", 0.3388, 0.3812, 0.6394], ["Mg", 0.6853, 0.28, 0.6953], ["Mg", 0.348, 0.4059, 0.9241], ["Mg", 0.6801, 0.9807, 0.57], ["O", 0.2802, 0.8345, 0.6227], ["Mg", 0.6968, 0.9895, 0.7484], ["Mg", 0.1101, 0.0845, 0.6121], ["Mg", 0.1329, 0.467, 0.5258], ["O", 0.1361, 0.0255, 0.875], ["O", 0.1667, 0.9966, 0.7839], ["O", 0.1311, 0.5599, 0.7785], ["O", 0.2728, 0.5249, 0.7046], ["O", 0.686, 0.0973, 0.8007], ["Mg", 0.3399, 0.9739, 0.6514], ["Mg", 0.4771, 0.1233, 0.5904], ["O", 0.7383, 0.3151, 0.8823], ["La", 0.7447, 0.9209, 0.9094], ["Mg", 0.0841, 0.4051, 0.907], ["Mg", 0.8099, 0.9885, 0.4843], ["La", 0.857, 0.2321, 0.9315], ["O", 0.7354, 0.8985, 0.6942], ["O", 0.3474, 0.7254, 0.7813], ["O", 0.4712, 0.6612, 0.4817], ["O", 0.373, 0.7586, 0.9508], ["Mg", 0.8086, 0.77, 0.5352], ["Mg", 0.3487, 0.3742, 0.5259], ["O", 0.6172, 0.1198, 0.7175], ["Mg", 0.2701, 0.2662, 0.6009], ["O", 0.385, 0.3797, 0.985], ["Mg", 0.0057, 0.0014, 0.758], ["O", 0.1517, 0.964, 0.5368], ["Mg", 0.6151, 0.3673, 0.9211], ["Mg", 0.8173, 0.4622, 0.8648], ["Mg", 0.1363, 0.1754, 0.7817], ["O", 0.339, 0.2317, 0.9051], ["O", 0.4311, 0.2771, 0.5663], ["O", 0.9722, 0.7509, 0.6892], ["La", 0.8316, 0.8161, 0.6372], ["O", 0.8776, 0.8786, 0.9797], ["O", 0.8765, 0.6578, 0.7938], ["Mg", 0.8041, 0.4857, 0.5899], ["O", 0.5338, 0.2736, 0.8249], ["O", 0.3613, 0.7845, 0.5444], ["O", 0.8198, 0.9479, 0.54], ["O", 0.6502, 0.1576, 0.5632], ["O", 0.2841, 0.5384, 0.5382], ["Mg", 0.5624, 0.9883, 0.8322], ["O", 0.6642, 0.7887, 0.578], ["O", 0.2747, 0.1975, 0.8149], ["O", 0.97, 0.1434, 0.7974], ["Mg", 0.8068, 0.7265, 0.8417], ["O", 0.1649, 0.7286, 0.8877], ["O", 0.7627, 0.0177, 0.6228], ["O", 0.1803, 0.3055, 0.5463], ["Mg", 0.6391, 0.035, 0.6641], ["Mg", 0.5113, 0.3477, 0.6187], ["O", 0.4504, 0.687, 0.8633], ["O", 0.1918, 0.743, 0.4716], ["La", 0.3302, 0.9166, 0.7535], ["Mg", 0.4602, 0.1224, 0.9223], ["O", 0.8487, 0.0711, 0.8729], ["O", 0.4903, 0.9697, 0.5638], ["O", 0.2902, 0.0831, 0.605], ["Mg", 0.9547, 0.314, 0.6579], ["O", 0.5377, 0.0208, 0.4776], ["O", 0.4011, 0.934, 0.8403], ["O", 0.2547, 0.7866, 0.703], ["Mg", 0.0142, 0.3033, 0.5756], ["O", 0.729, 0.3334, 0.7498], ["O", 0.7613, 0.8132, 0.4768], ["La", 0.5768, 0.603, 0.5451], ["O", 0.9771, 0.9519, 0.4701], ["Mg", 0.5716, 0.6181, 0.9004], ["Mg", 0.1707, 0.1765, 0.6945], ["O", 0.0027, 0.3503, 0.9647], ["O", 0.6093, 0.5408, 0.7812], ["Mg", 0.2644, 0.0371, 0.8359], ["Mg", 0.5915, 0.2331, 0.7694], ["O", 0.6938, 0.8655, 0.8378], ["O", 0.7856, 0.5983, 0.7182], ["O", 0.112, 0.2437, 0.6373], ["O", 0.0121, 0.1342, 0.5648], ["O", 0.5541, 0.2367, 0.9556], ["O", 0.6735, 0.5912, 0.4503], ["Mg", 0.1269, 0.7899, 0.6584], ["Mg", 0.783, 0.5103, 0.7732], ["O", 0.5995, 0.6096, 0.9668], ["O", 0.7539, 0.0685, 0.9605], ["O", 0.1519, 0.6289, 0.6209], ["Mg", 0.404, 0.4152, 0.6944], ["Mg", 0.5381, 0.445, 0.8282], ["O", 0.3233, 0.0202, 0.9463], ["O", 0.8223, 0.2065, 0.6693], ["Mg", 0.9762, 0.9605, 0.5641], ["La", 0.5447, 0.7233, 0.8033], ["O", 0.8764, 0.3801, 0.4551], ["Mg", 0.571, 0.5702, 0.6426], ["Mg", 0.1901, 0.1474, 0.9161], ["Mg", 0.3761, 0.718, 0.6662], ["O", 0.8704, 0.6137, 0.6234], ["O", 0.4521, 0.2934, 0.7334], ["O", 0.0527, 0.7141, 0.9591], ["Mg", 0.9205, 0.5838, 0.6804], ["O", 0.0078, 0.9462, 0.6274], ["Mg", 0.9068, 0.0554, 0.6691], ["Mg", 0.3147, 0.6704, 0.5036], ["Mg", 0.4183, 0.8333, 0.8941], ["O", 0.3753, 0.8847, 0.4504], ["O", 0.0405, 0.2404, 0.8966], ["O", 0.5032, 0.9085, 0.6559], ["O", 0.3718, 0.4422, 0.8099], ["O", 0.9797, 0.5216, 0.8776], ["La", 0.5695, 0.2173, 0.5058], ["O", 0.8675, 0.3323, 0.6047], ["O", 0.8815, 0.4139, 0.8097], ["O", 0.9831, 0.77, 0.5501], ["Mg", 0.1309, 0.4459, 0.7332], ["Mg", 0.5823, 0.8237, 0.7019], ["Mg", 0.892, 0.4996, 0.5069], ["Mg", 0.4599, 0.1634, 0.6967], ["O", 0.7071, 0.598, 0.8636], ["Mg", 0.9939, 0.5432, 0.8138], ["Mg", 0.8512, 0.2645, 0.7841], ["O", 0.8593, 0.9182, 0.7679], ["Mg", 0.2855, 0.9275, 0.571], ["Mg", 0.004, 0.1275, 0.8562], ["O", 0.5758, 0.4267, 0.6768], ["Mg", 0.8692, 0.7528, 0.7423], ["O", 0.1843, 0.2875, 0.7408], ["O", 0.5429, 0.1829, 0.6425], ["O", 0.99, 0.4758, 0.5563], ["Mg", 0.2925, 0.6699, 0.5873], ["Mg", 0.2197, 0.6891, 0.943], ["O", 0.7519, 0.162, 0.4712], ["Mg", 0.4576, 0.8919, 0.5097], ["O", 0.2332, 0.4308, 0.8795], ["Mg", 0.3497, 0.3087, 0.8522], ["Mg", 0.1363, 0.1352, 0.5225], ["Mg", 0.1899, 0.4841, 0.653], ["O", 0.0441, 0.521, 0.477], ["Mg", 0.6209, 0.5393, 0.7214], ["Mg", 0.5015, 0.826, 0.6001], ["O", 0.0337, 0.0805, 0.7073], ["Mg", 0.8156, 0.9931, 0.8196], ["O", 0.7762, 0.5873, 0.5365], ["O", 0.1415, 0.1426, 0.9772], ["O", 0.549, 0.8889, 0.7566], ["O", 0.4966, 0.4557, 0.8936], ["Mg", 0.0089, 0.6293, 0.5859], ["Mg", 0.9992, 0.6689, 0.9047], ["La", 0.2706, 0.5927, 0.8396], ["O", 0.5856, 0.0622, 0.886], ["O", 0.4503, 0.6585, 0.613], ["O", 0.3377, 0.2645, 0.4781], ["O", 0.3149, 0.0725, 0.6981], ["O", 0.1378, 0.1334, 0.4575], ["Mg", 0.334, 0.3114, 0.7738], ["O", 0.5307, 0.6653, 0.6924], ["O", 0.5768, 0.8038, 0.9267], ["Mg", 0.2428, 0.6522, 0.7429], ["O", 0.7501, 0.4293, 0.9525], ["Mg", 0.6592, 0.1894, 0.8536], ["Mg", 0.0795, 0.8374, 0.5039], ["O", 0.6246, 0.4718, 0.5961], ["O", 0.2329, 0.5214, 0.9557], ["Mg", 0.7684, 0.1918, 0.6083]]}, "structure_after_r2scan": {"lattice_angstrom": [[11.361, 0.0, 0.0], [0.0, 11.361, 0.0], [0.0, 0.0, 32.93]], "sites_fractional": [["Ge", 0.0213, 0.0257, 0.429], ["Ge", 0.2415, 0.2199, 0.4341], ["Ge", 0.9786, 0.4717, 0.4288], ["Ge", 0.2558, 0.7807, 0.4262], ["Ge", 0.4806, 0.9741, 0.4288], ["Ge", 0.7674, 0.2631, 0.4294], ["Ge", 0.5075, 0.5412, 0.4498], ["Ge", 0.7266, 0.7248, 0.4302], ["Ge", 0.1298, 0.3649, 0.391], ["Ge", 0.3769, 0.1217, 0.3873], ["Ge", 0.1233, 0.8877, 0.384], ["Ge", 0.3732, 0.6223, 0.3933], ["Ge", 0.6086, 0.3846, 0.3959], ["Ge", 0.8804, 0.1321, 0.3863], ["Ge", 0.6199, 0.8634, 0.3867], ["Ge", 0.8744, 0.6222, 0.3884], ["Ge", 0.0049, 0.2518, 0.3436], ["Ge", 0.2534, 0.0034, 0.3424], ["Ge", 0.9986, 0.7493, 0.3452], ["Ge", 0.2504, 0.4992, 0.3473], ["Ge", 0.5051, 0.2542, 0.3465], ["Ge", 0.7493, 0.9984, 0.3462], ["Ge", 0.4927, 0.7427, 0.3445], ["Ge", 0.7435, 0.4942, 0.3469], ["Ge", 0.125, 0.125, 0.3019], ["Ge", 0.375, 0.375, 0.3019], ["Ge", 0.125, 0.625, 0.3019], ["Ge", 0.375, 0.875, 0.3019], ["Ge", 0.625, 0.125, 0.3019], ["Ge", 0.875, 0.375, 0.3019], ["Ge", 0.625, 0.625, 0.3019], ["Ge", 0.875, 0.875, 0.3019], ["Ge", 0.0, 0.0, 0.2587], ["Ge", 0.25, 0.25, 0.2587], ["Ge", 0.0, 0.5, 0.2587], ["Ge", 0.25, 0.75, 0.2587], ["Ge", 0.5, 0.0, 0.2587], ["Ge", 0.75, 0.25, 0.2587], ["Ge", 0.5, 0.5, 0.2587], ["Ge", 0.75, 0.75, 0.2587], ["Ge", 0.125, 0.375, 0.2156], ["Ge", 0.375, 0.125, 0.2156], ["Ge", 0.125, 0.875, 0.2156], ["Ge", 0.375, 0.625, 0.2156], ["Ge", 0.625, 0.375, 0.2156], ["Ge", 0.875, 0.125, 0.2156], ["Ge", 0.625, 0.875, 0.2156], ["Ge", 0.875, 0.625, 0.2156], ["Ge", 0.0, 0.25, 0.1725], ["Ge", 0.25, 0.0, 0.1725], ["Ge", 0.0, 0.75, 0.1725], ["Ge", 0.25, 0.5, 0.1725], ["Ge", 0.5, 0.25, 0.1725], ["Ge", 0.75, 0.0, 0.1725], ["Ge", 0.5, 0.75, 0.1725], ["Ge", 0.75, 0.5, 0.1725], ["Ge", 0.125, 0.125, 0.1294], ["Ge", 0.375, 0.375, 0.1294], ["Ge", 0.125, 0.625, 0.1294], ["Ge", 0.375, 0.875, 0.1294], ["Ge", 0.625, 0.125, 0.1294], ["Ge", 0.875, 0.375, 0.1294], ["Ge", 0.625, 0.625, 0.1294], ["Ge", 0.875, 0.875, 0.1294], ["Ge", 0.0051, 0.0011, 0.0861], ["Ge", 0.2536, 0.2477, 0.0888], ["Ge", 0.9922, 0.5043, 0.085], ["Ge", 0.2502, 0.7523, 0.0839], ["Ge", 0.5009, 0.9965, 0.0841], ["Ge", 0.7516, 0.2518, 0.0856], ["Ge", 0.4949, 0.5064, 0.0874], ["Ge", 0.741, 0.7511, 0.084], ["Ge", 0.1361, 0.3818, 0.0492], ["Ge", 0.3735, 0.1256, 0.0432], ["Ge", 0.127, 0.8814, 0.0389], ["Ge", 0.3887, 0.6407, 0.0407], ["Ge", 0.6199, 0.3816, 0.046], ["Ge", 0.8901, 0.135, 0.0436], ["Ge", 0.6144, 0.8699, 0.0359], ["Ge", 0.8569, 0.6219, 0.039], ["Ge", 0.0393, 0.2523, 0.0033], ["Ge", 0.2412, 0.0284, 0.9944], ["Ge", 0.9711, 0.7701, 0.0028], ["Ge", 0.2745, 0.488, 0.0069], ["Ge", 0.4829, 0.2719, 0.004], ["Ge", 0.7774, 0.9875, 0.0067], ["Ge", 0.4951, 0.7422, 0.9781], ["Ge", 0.7004, 0.5156, 0.9947], ["O", 0.8933, 0.7994, 0.8799], ["O", 0.5003, 0.4344, 0.4913], ["Mg", 0.0528, 0.8653, 0.8779], ["O", 0.9921, 0.442, 0.6826], ["O", 0.306, 0.3718, 0.6382], ["Mg", 0.6537, 0.2673, 0.6951], ["Mg", 0.3266, 0.4014, 0.9247], ["Mg", 0.6437, 0.9713, 0.5663], ["O", 0.247, 0.8267, 0.6218], ["Mg", 0.6632, 0.9826, 0.7474], ["Mg", 0.074, 0.0775, 0.6103], ["Mg", 0.1055, 0.4596, 0.5248], ["O", 0.1091, 0.0209, 0.875], ["O", 0.1368, 0.9854, 0.7837], ["O", 0.103, 0.5483, 0.7788], ["O", 0.2336, 0.5023, 0.7056], ["O", 0.6531, 0.089, 0.8001], ["Mg", 0.3082, 0.9711, 0.6486], ["Mg", 0.4439, 0.1161, 0.5867], ["O", 0.7147, 0.3114, 0.883], ["La", 0.719, 0.9165, 0.9095], ["Mg", 0.0581, 0.3987, 0.9051], ["Mg", 0.7837, 0.9846, 0.4825], ["La", 0.8336, 0.229, 0.9321], ["O", 0.7051, 0.8919, 0.6928], ["O", 0.3176, 0.7147, 0.7818], ["O", 0.4558, 0.6651, 0.4822], ["O", 0.3516, 0.7509, 0.9543], ["Mg", 0.777, 0.7614, 0.5324], ["Mg", 0.318, 0.3624, 0.5246], ["O", 0.5814, 0.111, 0.7166], ["Mg", 0.2386, 0.2574, 0.5994], ["O", 0.3746, 0.3771, 0.9861], ["Mg", 0.9739, 0.9913, 0.7575], ["O", 0.121, 0.9544, 0.536], ["Mg", 0.5949, 0.366, 0.9221], ["Mg", 0.791, 0.4579, 0.8642], ["Mg", 0.1054, 0.1633, 0.7812], ["O", 0.3149, 0.2268, 0.9062], ["O", 0.4008, 0.2716, 0.5652], ["O", 0.9417, 0.742, 0.6875], ["La", 0.8007, 0.8116, 0.6341], ["O", 0.867, 0.8742, 0.9814], ["O", 0.8484, 0.6533, 0.7932], ["Mg", 0.7716, 0.4758, 0.5885], ["O", 0.508, 0.2658, 0.8271], ["O", 0.3347, 0.7717, 0.5446], ["O", 0.7878, 0.9406, 0.5384], ["O", 0.6166, 0.1504, 0.5609], ["O", 0.2594, 0.5275, 0.5361], ["Mg", 0.534, 0.9837, 0.8334], ["O", 0.6265, 0.781, 0.5723], ["O", 0.2417, 0.1925, 0.8149], ["O", 0.9377, 0.1342, 0.7969], ["Mg", 0.7812, 0.7232, 0.8414], ["O", 0.1413, 0.7242, 0.8884], ["O", 0.7161, 0.0058, 0.6202], ["O", 0.1506, 0.2964, 0.5437], ["Mg", 0.598, 0.0223, 0.6626], ["Mg", 0.4778, 0.3345, 0.6183], ["O", 0.4221, 0.6834, 0.8654], ["O", 0.175, 0.7413, 0.4703], ["La", 0.2984, 0.9027, 0.7515], ["Mg", 0.438, 0.1189, 0.9227], ["O", 0.8169, 0.069, 0.8719], ["O", 0.4534, 0.9605, 0.5627], ["O", 0.2544, 0.0759, 0.6026], ["Mg", 0.9194, 0.3045, 0.6553], ["O", 0.5317, 0.0057, 0.4789], ["O", 0.374, 0.929, 0.8423], ["O", 0.2268, 0.7683, 0.7027], ["Mg", 0.9819, 0.2955, 0.5727], ["O", 0.6958, 0.3254, 0.7492], ["O", 0.7499, 0.8076, 0.4739], ["La", 0.5453, 0.5905, 0.5462], ["O", 0.9559, 0.9526, 0.4701], ["Mg", 0.5475, 0.6149, 0.9009], ["Mg", 0.1343, 0.1669, 0.6935], ["O", 0.9866, 0.3427, 0.9646], ["O", 0.581, 0.5342, 0.7826], ["Mg", 0.2367, 0.0296, 0.8351], ["Mg", 0.5569, 0.2264, 0.7701], ["O", 0.6658, 0.8601, 0.8385], ["O", 0.7519, 0.5912, 0.718], ["O", 0.0782, 0.2367, 0.636], ["O", 0.9799, 0.1272, 0.5621], ["O", 0.5369, 0.2318, 0.9559], ["O", 0.659, 0.5904, 0.4466], ["Mg", 0.1015, 0.7667, 0.6585], ["Mg", 0.7539, 0.508, 0.7732], ["O", 0.5843, 0.6024, 0.9698], ["O", 0.7418, 0.0616, 0.9613], ["O", 0.12, 0.6153, 0.6198], ["Mg", 0.3691, 0.4035, 0.6935], ["Mg", 0.5098, 0.4367, 0.8287], ["O", 0.3086, 0.0101, 0.9468], ["O", 0.7876, 0.1951, 0.6669], ["Mg", 0.9447, 0.9532, 0.5611], ["La", 0.5154, 0.7173, 0.8045], ["O", 0.862, 0.3777, 0.4534], ["Mg", 0.5364, 0.5562, 0.6433], ["Mg", 0.1642, 0.1447, 0.9149], ["Mg", 0.357, 0.727, 0.6642], ["O", 0.8363, 0.6065, 0.6216], ["O", 0.4143, 0.2842, 0.7345], ["O", 0.0315, 0.7042, 0.9597], ["Mg", 0.8841, 0.5764, 0.6787], ["O", 0.9637, 0.9463, 0.625], ["Mg", 0.87, 0.044, 0.6699], ["Mg", 0.2934, 0.6605, 0.5022], ["Mg", 0.393, 0.8299, 0.8967], ["O", 0.3614, 0.883, 0.4499], ["O", 0.0143, 0.2344, 0.896], ["O", 0.4649, 0.8857, 0.6568], ["O", 0.3438, 0.4352, 0.8106], ["O", 0.9548, 0.5174, 0.8768], ["La", 0.5476, 0.2154, 0.5029], ["O", 0.8348, 0.3214, 0.6019], ["O", 0.8525, 0.4084, 0.8087], ["O", 0.9524, 0.7603, 0.5482], ["Mg", 0.0892, 0.4351, 0.7327], ["Mg", 0.5578, 0.8067, 0.7023], ["Mg", 0.8656, 0.4974, 0.5048], ["Mg", 0.423, 0.1554, 0.6969], ["O", 0.6845, 0.5955, 0.865], ["Mg", 0.965, 0.538, 0.8132], ["Mg", 0.822, 0.2595, 0.7826], ["O", 0.8265, 0.9103, 0.767], ["Mg", 0.2567, 0.9188, 0.5687], ["Mg", 0.9743, 0.1212, 0.8558], ["O", 0.5417, 0.4105, 0.6768], ["Mg", 0.8392, 0.7461, 0.7408], ["O", 0.1448, 0.2769, 0.7403], ["O", 0.4963, 0.1646, 0.6413], ["O", 0.9612, 0.4673, 0.5547], ["Mg", 0.262, 0.6591, 0.5871], ["Mg", 0.1989, 0.6826, 0.9436], ["O", 0.7327, 0.1624, 0.4695], ["Mg", 0.4398, 0.8718, 0.5083], ["O", 0.2096, 0.4267, 0.8811], ["Mg", 0.3239, 0.3, 0.8522], ["Mg", 0.1065, 0.1249, 0.5209], ["Mg", 0.1554, 0.4703, 0.6526], ["O", 0.0218, 0.5236, 0.4769], ["Mg", 0.5885, 0.5226, 0.7222], ["Mg", 0.4672, 0.8152, 0.5969], ["O", 0.9987, 0.0705, 0.7069], ["Mg", 0.7852, 0.9889, 0.8184], ["O", 0.7458, 0.5769, 0.5354], ["O", 0.1297, 0.139, 0.9771], ["O", 0.5186, 0.8765, 0.7558], ["O", 0.4749, 0.4525, 0.8949], ["Mg", 0.9763, 0.6196, 0.5845], ["Mg", 0.9749, 0.6641, 0.905], ["La", 0.2423, 0.5877, 0.84], ["O", 0.5621, 0.0549, 0.8874], ["O", 0.421, 0.6492, 0.6126], ["O", 0.3245, 0.2549, 0.4771], ["O", 0.2791, 0.0616, 0.6971], ["O", 0.1229, 0.1271, 0.4567], ["Mg", 0.2926, 0.312, 0.7731], ["O", 0.4983, 0.6501, 0.693], ["O", 0.555, 0.7955, 0.9294], ["Mg", 0.2204, 0.6337, 0.7423], ["O", 0.7338, 0.4243, 0.9535], ["Mg", 0.6376, 0.1822, 0.8545], ["Mg", 0.0537, 0.828, 0.5023], ["O", 0.5937, 0.4599, 0.597], ["O", 0.22, 0.5175, 0.958], ["Mg", 0.7391, 0.1775, 0.6052]]}, "definitions": "The barrier for holes is the channel's valence edge less the insulator's, and that for electrons is the insulator's conduction edge less the channel's. By our own rule, the glass's valence edge passes over one filled level for every 20 anions, which in oxides usually puts it 0.2 to 0.7 eV under the highest, and with nitrogen can put it further. Its conduction edge passes over up to as many empty levels that are spread over fewer than ten atoms.", "run_times": ["r²SCAN and HSE06 on the channel's crystal in our DFT code (8 atoms): 44 s on 16 vCPUs (Intel Xeon).", "melt, quench and vibrations of the glass with PET-MAD, 6 runs (125 atoms): 1,093 to 1,283 s each on 4 vCPUs (Intel Xeon).", "r²SCAN relaxation of the glass in our DFT code, 6 runs (125 atoms): 181 to 916 s each on 16 vCPUs (AMD EPYC, Intel Xeon).", "levels of the glass in our DFT code, once with HSE06 and twice with dielectric-dependent PBE0, 6 runs (125 atoms): 374 to 967 s each on 16 vCPUs (AMD EPYC, Intel Xeon).", "melt and quench of the insulator on the channel with PET-MAD, 10 runs (258 atoms): 1,084 to 1,801 s each on 16 vCPUs (AMD EPYC).", "r²SCAN relaxation of the stack in our DFT code, 10 runs (258 atoms): 306 to 829 s each on 16 vCPUs (Intel Xeon)."]}